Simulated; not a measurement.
{"formula": "CaBeAsH", "space_group": "R-3m", "property": "orbital make-up of the electronic states", "method": {"name": "r²SCAN, with Löwdin's projections of the states", "program": "our DFT code", "known_error": "In our tests on 61 crystals, our DFT code and VASP agreed within 0.05 eV on a centre and 1 point on a share nine times in ten, but another choice of orbitals often changes a share by 10 to 60% of itself, and typically moves a centre by 0.1 eV, or by 0.3 for an early metal's d and 0.7 for a metal's p."}, "notes": ["Our DFT code projects the states on free atoms' orbitals, made orthogonal by Löwdin's method, and our own script averages over energy, so counts and shares are approximate.", "A shell's centre is the mean energy of the middle 80% of its filled states, over all its element's atoms, and its marks are the means around their 10% and 90% points. Its count includes its share of the bonds, so a formally empty shell has one too.", "Energies are from the valence-band top, and states are counted down to −12 eV, or −17 for As 4s and As 4p. A shell may have gaps between its marks, so its centre is a mean and needn't be a level. Weight in a distant band can pull a mark far out, and the centre too.", "The shares of the highest filled and the lowest empty state are means over any states that are degenerate with them. Those within 0.3 eV can differ, since a flatter band nearby can outweigh that state.", "The rest of the states lies in shells that aren't named, such as most elements' outer s, or in no orbital, as between the atoms. Most metals' empty p shells aren't projected on, so their neighbours' counts and shares take in part of that weight.", "The empty d shell of Ca is projected on for the shares, and not for the counts.", "The d shell of Ca is wide enough to take in part of the neighbours' states, so its weight in the filled states can be too high."], "values": {"filled_shells": {"As 4s": {"electrons_per_atom": 1.4, "centre_eV": -10.5, "lower_mark_eV": -11.1, "upper_mark_eV": -8.0}, "As 4p": {"electrons_per_atom": 4.2, "centre_eV": -2.16, "lower_mark_eV": -4.4, "upper_mark_eV": -1.0}, "H 1s": {"electrons_per_atom": 1.3, "centre_eV": -4.91, "lower_mark_eV": -6.2, "upper_mark_eV": -1.9}}, "shares_within_0.3_eV_of_the_valence_band_top_percent": {"As 4p": 72, "H 1s": 6, "Ca 3d": 4, "the rest": 17}, "shares_within_0.3_eV_of_the_conduction_band_bottom_percent": {"Ca 3d": 65, "As 4p": 5, "As 4s": 3, "H 1s": 1, "the rest": 27}, "shares_of_the_highest_filled_state_percent": {"As 4p": 78, "the rest": 22}, "shares_of_the_lowest_empty_state_percent": {"Ca 3d": 68, "As 4p": 4, "As 4s": 2, "H 1s": 1, "the rest": 25}}, "structure": {"cell": {"a": 3.881, "c": 28.887}, "sites": [["Ca", "3a", 0, 0, 0], ["Ca", "3b", 0, 0, 0.5], ["Be", "6c", 0, 0, 0.2446], ["As", "6c", 0, 0, 0.4003], ["H", "6c", 0, 0, 0.1924]], "relaxed_in": "r²SCAN", "starting_structure": "a calculated one from the Alexandria database"}, "ground_state": {"method": "r²SCAN", "program": "our DFT code", "energy_above_hull_meV_per_atom": 46, "magnetic_order": "none"}, "notes_on_the_results": {"notes": ["The remaining notes are on the crystal's structure and ground state.", "The crystal lies 46 meV per atom above another structure of this formula, one from our own calculations in space group P3m1.", "At its size, the gap in r²SCAN is typically 20 to 40% too narrow, by our tests, and can be under half the real one."]}, "run_times": {"this_property": ["Our DFT code, r²SCAN single point with density of states, 2 runs (8 atoms, 8×8×8 k-mesh, 17×17×17 k-mesh for the density of states): 32 to 37 s each on 16 vCPUs (Intel Xeon).", "Of these, the runs added for the analysis of the shells (methods run: r²SCAN) used 8.5 vCPU-minutes.", "Of these, the runs added for the analysis of the band edges (methods run: r²SCAN) used 9.9 vCPU-minutes.", "A calculation may also rest on runs that weren't added for it."]}}